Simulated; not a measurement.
{"formula": "ScCoC", "space_group": "P4_2/mmc", "property": "magnetic moments under pressure", "method": {"name": "r²SCAN, from cells of slightly less and more volume with the shape and atoms relaxed, at 0 K", "program": "dft", "known_error": "In our tests of r²SCAN on three strongly magnetic metals, the net moment's fall with pressure was within 12% of the measured one in two of them, but three times too small in YFe₂, and in 29 crystals whose d ln m/d ln V was 1 or more, another meta-GGA found no magnetic order in half, and typically differed by a factor of two in the rest."}, "notes": ["The remaining notes are on the crystal's structure and ground state.", "r²SCAN puts the magnetic metals Cr, Fe and Co too low in energy beside many of their compounds, so one that has been made can seem unstable, most of all where that element is among its competing phases.", "r²SCAN can give a metal moments that are too large, or that the real one lacks, and can choose the wrong order."], "values": {"log_moment_slope_with_log_volume": 1.7, "hydrostatic_bulk_modulus_GPa": 146}, "structure": {"cell": {"a": 3.555, "c": 6.178}, "sites": [["Sc", "2e", 0, 0, 0.25], ["Co", "2b", 0.5, 0.5, 0], ["C", "2c", 0, 0.5, 0]], "relaxed_in": "r²SCAN", "starting_structure": "a guess, made by putting other elements into another crystal's structure, and relaxing or resizing it with learned potentials"}, "ground_state": {"method": "r²SCAN", "program": "dft", "energy_above_hull_meV_per_atom": 42, "magnetic_order": "antiferromagnetic"}, "notes_on_the_results": {"notes": ["With 2% less and more volume (steps of 0.02 in ln V), and the shape and atoms relaxed, in the same magnetic order, the pressure changes by +3.04 and −2.82 GPa, which is a bulk modulus of 146 GPa. Each 1% of volume changes a by 0.25% and c by 0.50%.", "The integral of the spin density's size, which is 0.54 μB per atom, changes by −3.52% when squeezed and by +3.30% when stretched, so d ln m/d ln V is 1.70."]}, "run_times": {"this_property": ["r²SCAN relaxation in a fixed cell, 5 runs (12 atoms, 588 k-points, spin-polarised, 1 step): 12 to 15 s each on 16 vCPUs (AMD EPYC), summing to 69 s."]}}